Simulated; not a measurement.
{"formula": "C9H20Br4ClN", "space_group": "I-4", "property": "electric field gradients and quadrupole couplings", "method": {"name": "r²SCAN+rVV10", "program": "dft", "known_error": "In our tests on 74 crystals, 83 quadrupole couplings of various elements lay typically 10% from the measured ones, and within 25% four times in five, though small ones can be far off."}, "notes": ["The gradients are for atoms at rest. Vzz is the tensor's principal value of largest size. A coupling is the size of eQVzz/h, for the isotope's tabulated quadrupole moment Q (Stone, IAEA, INDC(NDS)-0833, 2021). A site's number counts its element's sites in the structure's order.", "Our tests had no ²H, and no ¹⁴N in a molecule. Where water or a CH₃, NH₃ or NH₄ group turns, a measured coupling is an average, and can be far smaller.", "The remaining notes are on the crystal's structure and ground state.", "In a crystal of molecules, the gap in r²SCAN+rVV10 was typically 35 to 45% narrower than by G₀W₀ in our tests."], "values": {"sites": {"C1": {"Vzz_1e21_V_per_m2": 0.03, "asymmetry": 0.0}, "C2": {"Vzz_1e21_V_per_m2": 0.96, "asymmetry": 0.06}, "C3": {"Vzz_1e21_V_per_m2": 4.03, "asymmetry": 0.21}, "H1": {"Vzz_1e21_V_per_m2": 2.62, "asymmetry": 0.07, "isotope": "2H", "quadrupole_coupling_size_MHz": 0.181, "highest_NQR_line_MHz": 0.139}, "H2": {"Vzz_1e21_V_per_m2": 2.78, "asymmetry": 0.03, "isotope": "2H", "quadrupole_coupling_size_MHz": 0.192, "highest_NQR_line_MHz": 0.146}, "H3": {"Vzz_1e21_V_per_m2": 2.76, "asymmetry": 0.04, "isotope": "2H", "quadrupole_coupling_size_MHz": 0.191, "highest_NQR_line_MHz": 0.145}, "H4": {"Vzz_1e21_V_per_m2": 2.81, "asymmetry": 0.03, "isotope": "2H", "quadrupole_coupling_size_MHz": 0.194, "highest_NQR_line_MHz": 0.147}, "H5": {"Vzz_1e21_V_per_m2": 2.7, "asymmetry": 0.08, "isotope": "2H", "quadrupole_coupling_size_MHz": 0.187, "highest_NQR_line_MHz": 0.144}, "N": {"Vzz_1e21_V_per_m2": -0.06, "asymmetry": 0.0, "isotope": "14N", "quadrupole_coupling_size_MHz": 0.029, "highest_NQR_line_MHz": 0.022}, "Br": {"Vzz_1e21_V_per_m2": 83.8, "asymmetry": 0.02, "isotope": "79Br", "quadrupole_coupling_size_MHz": 625, "highest_NQR_line_MHz": 313}, "Cl": {"Vzz_1e21_V_per_m2": 1.01, "asymmetry": 0.0, "Vzz_axis": "along c", "isotope": "35Cl", "quadrupole_coupling_size_MHz": 2.0, "highest_NQR_line_MHz": 0.999}}}, "structure": {"cell": {"a": 7.938, "c": 12.092}, "sites": [["C", "2a", 0, 0, 0], ["C", "8g", 0.0189, 0.2258, 0.6504], ["C", "8g", 0.1111, 0.1121, 0.5703], ["H", "8g", 0.0297, 0.8008, 0.3864], ["H", "8g", 0.0575, 0.6792, 0.6088], ["H", "8g", 0.0595, 0.8436, 0.7088], ["H", "8g", 0.115, 0.2915, 0.6984], ["H", "8g", 0.183, 0.1878, 0.5122], ["N", "2b", 0, 0, 0.5], ["Br", "8g", 0.0127, 0.7991, 0.0947], ["Cl", "2c", 0, 0.5, 0.25]], "relaxed_in": "r²SCAN+rVV10", "starting_structure": "a measured one from the Crystallography Open Database"}, "ground_state": {"method": "r²SCAN+rVV10", "program": "dft", "energy_above_hull_meV_per_atom": 121, "magnetic_order": "none"}, "notes_on_the_results": {"notes": ["By Löwdin's projections, Cl's p orbital along the axis of Vzz holds 1.86 electrons, and the two across it 1.88 each on average. These counts move charge from anions to cations, so they compare only between sites with like neighbours, and to about 0.03 electron. In our tests an imbalance of under 0.2 electron followed the gradient poorly."]}, "run_times": {"this_property": ["r²SCAN+rVV10 single point with electric field gradients (35 atoms, 5×5×5 k-mesh): 9 s on 16 vCPUs (AMD EPYC).", "r²SCAN+rVV10 single point (35 atoms, 5×5×5 k-mesh): 14 s on 16 vCPUs (AMD EPYC).", "Together these used 6.1 vCPU-minutes."]}}